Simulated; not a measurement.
{"formula": "MnTaO5", "space_group": "Pnma", "property": "a calculation that gave no result", "of": {"calculation": "magnetocrystalline anisotropy", "settings": {"functional": "r2SCAN", "self-consistent": false}}, "method": {"name": "magnetocrystalline anisotropy, for the crystal as relaxed in r²SCAN+U (U = 1.7 eV on Mn)", "program": "dft"}, "notes": ["The remaining notes are on the crystal's structure and ground state.", "In our tests on oxides, the gap in r²SCAN with a U missed measured ones by 0.5 eV on average, and was about as often too wide as too narrow.", "r²SCAN+U can choose the wrong magnetic order, or give one to a crystal that really has none."], "structure": {"cell": {"a": 11.726, "b": 5.525, "c": 6.895}, "sites": [["Mn", "4c", 0.1551, 0.25, 0.4708], ["Ta", "4c", 0.4421, 0.25, 0.6613], ["O", "4a", 0, 0, 0], ["O", "4c", 0.0832, 0.25, 0.683], ["O", "4c", 0.2956, 0.25, 0.5239], ["O", "8d", 0.123, 0.5005, 0.3485]], "relaxed_in": "r²SCAN+U (U = 1.7 eV on Mn)", "starting_structure": "a guess, made by putting other elements into another crystal's structure, and relaxing or resizing it with learned potentials"}, "ground_state": {"method": "r²SCAN+U", "program": "dft", "energy_above_hull_meV_per_atom": 223, "magnetic_order": "antiferromagnetic"}, "notes_on_the_results": {"notes": ["The anisotropy is not settled, since the spins' response to spin–orbit coupling comes out unstable. An unstable response may be the method's fault, or the calculated collinear order may be no minimum."]}, "run_times": {"this_calculation": ["r²SCAN single point with force-theorem magnetic anisotropy, stopped by an error, 3 runs (28 atoms, 24 k-points, spin-polarised): 90 s to 2.7 min each on 16 vCPUs, summing to 6.9 min."]}}